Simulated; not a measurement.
{"formula": "IrH2Cl6", "space_group": "C2/c", "property": "magnetic ordering temperature, exchange couplings and magnons", "method": {"name": "r²SCAN+rVV10 fit to collinear orders' energies, with a classical Monte Carlo", "program": "The DFT code and UppASD 6.0.2", "known_error": "On insulators in our tests, it came within a quarter of the measured ordering temperature for 8 of 17, and was mostly too high."}, "notes": ["The couplings are from the energies of collinear orders, with the relaxed crystal held. 10 runs were made, in cells of up to 36 atoms. The k-meshes have 30 to 54 points.", "The magnons are from linear spin-wave theory without anisotropy.", "The Curie–Weiss temperature is much rougher than an ordering temperature, and can have the wrong sign where couplings compete.", "A coupling's neighbours are the number of such pairs that an atom of its first site has, on average.", "With the same couplings, quantum spins S would have mean-field and Curie–Weiss temperatures (S + 1)/S times as large as these classical ones.", "The values leave out spin–orbit coupling.", "The remaining notes are on the crystal's structure and ground state.", "Without a U, the gap in r²SCAN+rVV10 of a compound with moments on an open d shell can be several times too narrow.", "The magnetic orders were compared without spin–orbit coupling, which is strong on Ir, and can change which is lowest.", "r²SCAN+rVV10 can choose the wrong magnetic order, or give one to a crystal that really has none."], "caution": "Some of these results are doubtful; see the notes after them.", "values": {"neel_temperature_K": 5.0, "mean_field_temperature_K": 8.9, "curie_weiss_temperature_K": -8.9, "model_keeps_the_order": true, "magnon_bandwidth_meV": 4.6, "fastest_magnon_speed_km_per_s": 2.4, "slowest_magnon_speed_km_per_s": 1.6, "mean_spins_with_what_they_induce_μB": {"Ir": 1.0}, "chief_couplings": [{"pair": "Ir–Ir", "distance_Å": 3.51, "neighbours": 2, "spins": "opposed", "J_meV": -0.84}, {"pair": "Ir–Ir", "distance_Å": 7.3, "neighbours": 2, "spins": "opposed", "J_meV": -0.3}]}, "structure": {"cell": {"a": 12.136, "b": 10.62, "c": 6.023, "beta": 97.65}, "sites": [["Ir", "4e", 0, 0.0853, 0.25], ["H", "8f", 0.1225, 0.4763, 0.789], ["Cl", "8f", 0.105, 0.078, 0.6085], ["Cl", "8f", 0.1153, 0.2299, 0.1303], ["Cl", "8f", 0.1307, 0.4101, 0.6103]], "relaxed_in": "r²SCAN+rVV10", "starting_structure": "a calculated one from the Alexandria database"}, "ground_state": {"method": "r²SCAN+rVV10", "program": "dft", "energy_above_hull_meV_per_atom": 21, "magnetic_order": "antiferromagnetic"}, "notes_on_the_results": {"notes": ["They are fitted to E = −Σ J e·e over pairs of unit vectors, so a positive J favours parallel spins. There are 3 couplings, out to 7.3 Å, which take in those of longer bonds. Of the couplings, 1 is too small to tell from none, and taken as none. The fit misses the energies by 0.15 meV per spin, where those energies span 2.5 meV per spin. So large a misfit could hide weak couplings that matter, so the results are rough.", "All of one atom's couplings add up to: Ir +2.29 meV. In such a sum each counts as positive where it favours this order. In the model, parallel spins lie 2.3 meV per spin above this order, with the structure held.", "In the model this order is stable against every small turn, so no spiral, canting or other order lies lower."]}, "run_times": {"this_property": ["r²SCAN+rVV10 single point, 10 runs (spin-polarised): from 13 s (18 atoms, 54 k-points) to 46 s (36 atoms, 30 k-points) on 16 vCPUs (Intel Xeon), summing to 4.9 min.", "UppASD, classical Heisenberg Monte Carlo temperature scan with the model's ground state and spin waves (2 spins and 4 couplings per cell, supercells of some thousands of spins): 15 s on 16 vCPUs (Intel Xeon).", "Together these used 83 vCPU-minutes."]}}